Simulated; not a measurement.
{"series": "Wet etching of SiH₂(OH)–SiH₂F, with 3 further water molecules", "what_changes": "the etchant", "about": "These values are gathered from the members' own records, and the series may have further members that aren't given here. A pair of members is compared in the methods that have both. The methods disagree on it if two put it in opposite orders, each by more than any stated margin, and it's otherwise too close to tell if one is within that margin. Signs are counted likewise. A percentage is null where the mean size is within the margin. Agreement between methods doesn't show that they're right.", "quantities": [{"quantity": "the free-energy barrier at 25 °C, in kJ/mol, as the largest rise from the separate reactants, their complex or an intermediate", "methods_and_checks": ["Each cluster is a free molecule, whose name gives the bond that breaks after a dash, or as atoms 1 and 2 of its SMILES, and one step's rate isn't a film's etch rate. The functionals' values are def2-TZVPD single points by PySCF 2.15.1, in SMD water unless another continuum is named, on B3LYP-D4's structures, which a learned potential proposed, and with B3LYP-D4's vibrations. Any CCSD(T) is Psi4 1.11's DLPNO, with MP2's correction to the basis limit and ωB97M-V's solvation. The separate reactants are the cluster alone, and the etchant with its waters, each at 1 mol/L but for water, which is pure. Every method's barrier is along the path whose top is the lowest found by ωB97M-V, though it may start from a minimum beside that path, and every method's highest free energy is on that same path, which needn't be the lowest by the other methods. These calculations missed their check against measurements. ωB97M-V's barriers are 13 kJ/mol (17%) off on average for molecules in water, and order 49 of 53 clearly different pairs rightly, but its differences are about as far off as the measured ones are large. Against films' etch rates it's 27 kJ/mol (30%) off for Si, Ge and their compounds, and 44 (54%) too low for metals' oxides. It orders only 24 of 35 clear pairs of films rightly, and wrongly makes nitride faster than silica in dilute HF, and Ge slower than Si in H₂O₂.", {"for": ["OH⁻"], "about": "Water's own path also runs in such a bath, so a barrier above water's doesn't mean that this etchant slows the step."}, {"for": ["H₂O₂, as an oxidant", "HO₂⁻, as an oxidant", "peracetic acid, as an oxidant"], "about": "In our oxidations by peroxides, ωB97M-V is on average 14 kJ/mol (about 12% of the barrier) above CCSD(T) at 100 highest saddles whose O–O is over 1.7 Å, by up to 49, but on average level with it at 292 shorter ones. So a barrier with a long O–O is probably too high, and its choice between two mechanisms with unlike O–O lengths is unreliable."}, {"for": ["H₂O₂, as an oxidant", "HO₂⁻, as an oxidant", "peracetic acid, as an oxidant"], "about": "The products' complex is the lowest oxidised form that was found, which may lie further steps beyond the last saddle."}], "members": [{"member": "water", "note": "Associative.", "ωB97M-V": 99.5, "PBE0-D3(BJ)": 100.6, "r²SCAN-D4": 98.3, "LC-ωPBE-D3(BJ)": 116.5, "CCSD(T)": 117.3, "ωB97M-V in C-PCM": 108.4}, {"member": "OH⁻", "note": "Associative.", "ωB97M-V": 43.6, "PBE0-D3(BJ)": 48.6, "r²SCAN-D4": 45.6, "LC-ωPBE-D3(BJ)": 45.1, "CCSD(T)": 50.7, "ωB97M-V in C-PCM": 40.3}, {"member": "H₂O₂, as an oxidant", "note": "Oxidation in several steps.", "ωB97M-V": 68.0, "PBE0-D3(BJ)": 51.7, "r²SCAN-D4": 23.8, "LC-ωPBE-D3(BJ)": 83.5, "CCSD(T)": 72.0, "ωB97M-V in C-PCM": 72.1}, {"member": "HO₂⁻, as an oxidant", "note": "Oxidation in several steps.", "ωB97M-V": 27.8, "PBE0-D3(BJ)": 21.3, "r²SCAN-D4": 9.4, "LC-ωPBE-D3(BJ)": 44.3, "CCSD(T)": 29.5, "ωB97M-V in C-PCM": 27.0}, {"member": "peracetic acid, as an oxidant", "note": "Oxidation in several steps.", "ωB97M-V": 64.2, "PBE0-D3(BJ)": 51.6, "r²SCAN-D4": 21.8, "LC-ωPBE-D3(BJ)": 81.4, "ωB97M-V in C-PCM": 75.2}], "agreement": {"margin": 4.0, "all methods": {"on_each_member's_sign": {"agree": 5, "disagree": 0}, "on_each_pair's_order": {"agree": 6, "disagree": 2, "too_close_to_tell": 2}}, "PBE0-D3(BJ) against ωB97M-V": {"on_each_member's_sign": {"agree": 5, "disagree": 0}, "on_each_pair's_order": {"agree": 7, "disagree": 0, "too_close_to_tell": 3}, "mean_difference": -5.86, "mean_absolute_difference_as_percent_of_the_mean_size": 13.7, "mean_absolute_difference_in_changes_between_members_as_percent_of_their_mean_size": 33.6}, "r²SCAN-D4 against ωB97M-V": {"on_each_member's_sign": {"agree": 5, "disagree": 0}, "on_each_pair's_order": {"agree": 7, "disagree": 2, "too_close_to_tell": 1}, "mean_difference": -20.8, "mean_absolute_difference_as_percent_of_the_mean_size": 35.7, "mean_absolute_difference_in_changes_between_members_as_percent_of_their_mean_size": 79.6}, "LC-ωPBE-D3(BJ) against ωB97M-V": {"on_each_member's_sign": {"agree": 5, "disagree": 0}, "on_each_pair's_order": {"agree": 8, "disagree": 0, "too_close_to_tell": 2}, "mean_difference": 13.5, "mean_absolute_difference_as_percent_of_the_mean_size": 22.3, "mean_absolute_difference_in_changes_between_members_as_percent_of_their_mean_size": 19.6}, "ωB97M-V in C-PCM against ωB97M-V": {"on_each_member's_sign": {"agree": 5, "disagree": 0}, "on_each_pair's_order": {"agree": 9, "disagree": 0, "too_close_to_tell": 1}, "mean_difference": 3.98, "mean_absolute_difference_as_percent_of_the_mean_size": 9.3, "mean_absolute_difference_in_changes_between_members_as_percent_of_their_mean_size": 22.8}, "CCSD(T) against ωB97M-V": {"on_each_member's_sign": {"agree": 4, "disagree": 0}, "on_each_pair's_order": {"agree": 6, "disagree": 0}, "mean_difference": 7.65, "mean_absolute_difference_as_percent_of_the_mean_size": 12.8, "mean_absolute_difference_in_changes_between_members_as_percent_of_their_mean_size": 21.5}}}, {"quantity": "the path's highest free energy above the separate reactants at 25 °C, in kJ/mol", "methods_and_checks": ["Each cluster is a free molecule, whose name gives the bond that breaks after a dash, or as atoms 1 and 2 of its SMILES, and one step's rate isn't a film's etch rate. The functionals' values are def2-TZVPD single points by PySCF 2.15.1, in SMD water unless another continuum is named, on B3LYP-D4's structures, which a learned potential proposed, and with B3LYP-D4's vibrations. Any CCSD(T) is Psi4 1.11's DLPNO, with MP2's correction to the basis limit and ωB97M-V's solvation. The separate reactants are the cluster alone, and the etchant with its waters, each at 1 mol/L but for water, which is pure. Every method's barrier is along the path whose top is the lowest found by ωB97M-V, though it may start from a minimum beside that path, and every method's highest free energy is on that same path, which needn't be the lowest by the other methods. These calculations missed their check against measurements. ωB97M-V's barriers are 13 kJ/mol (17%) off on average for molecules in water, and order 49 of 53 clearly different pairs rightly, but its differences are about as far off as the measured ones are large. Against films' etch rates it's 27 kJ/mol (30%) off for Si, Ge and their compounds, and 44 (54%) too low for metals' oxides. It orders only 24 of 35 clear pairs of films rightly, and wrongly makes nitride faster than silica in dilute HF, and Ge slower than Si in H₂O₂.", {"for": ["OH⁻"], "about": "Water's own path also runs in such a bath, so a barrier above water's doesn't mean that this etchant slows the step."}, {"for": ["H₂O₂, as an oxidant", "HO₂⁻, as an oxidant", "peracetic acid, as an oxidant"], "about": "In our oxidations by peroxides, ωB97M-V is on average 14 kJ/mol (about 12% of the barrier) above CCSD(T) at 100 highest saddles whose O–O is over 1.7 Å, by up to 49, but on average level with it at 292 shorter ones. So a barrier with a long O–O is probably too high, and its choice between two mechanisms with unlike O–O lengths is unreliable."}, {"for": ["H₂O₂, as an oxidant", "HO₂⁻, as an oxidant", "peracetic acid, as an oxidant"], "about": "The products' complex is the lowest oxidised form that was found, which may lie further steps beyond the last saddle."}], "members": [{"member": "water", "ωB97M-V": 99.5, "PBE0-D3(BJ)": 100.6, "r²SCAN-D4": 98.3, "LC-ωPBE-D3(BJ)": 116.5, "CCSD(T)": 117.3, "ωB97M-V in C-PCM": 108.4}, {"member": "OH⁻", "ωB97M-V": 30.6, "PBE0-D3(BJ)": 34.5, "r²SCAN-D4": 27.5, "LC-ωPBE-D3(BJ)": 37.8, "CCSD(T)": 35.8, "ωB97M-V in C-PCM": 26.2}, {"member": "H₂O₂, as an oxidant", "ωB97M-V": 68.0, "PBE0-D3(BJ)": 51.7, "r²SCAN-D4": 23.8, "LC-ωPBE-D3(BJ)": 83.5, "CCSD(T)": 72.0, "ωB97M-V in C-PCM": 72.1}, {"member": "HO₂⁻, as an oxidant", "ωB97M-V": 16.4, "PBE0-D3(BJ)": 5.7, "r²SCAN-D4": -3.6, "LC-ωPBE-D3(BJ)": 25.5, "CCSD(T)": 27.6, "ωB97M-V in C-PCM": 9.1}, {"member": "peracetic acid, as an oxidant", "ωB97M-V": 64.2, "PBE0-D3(BJ)": 51.6, "r²SCAN-D4": 21.8, "LC-ωPBE-D3(BJ)": 81.4, "ωB97M-V in C-PCM": 75.2}], "agreement": {"margin": 4.0, "all methods": {"on_each_member's_sign": {"agree": 4, "disagree": 0, "too_close_to_tell": 1}, "on_each_pair's_order": {"agree": 7, "disagree": 1, "too_close_to_tell": 2}}, "PBE0-D3(BJ) against ωB97M-V": {"on_each_member's_sign": {"agree": 5, "disagree": 0}, "on_each_pair's_order": {"agree": 9, "disagree": 0, "too_close_to_tell": 1}, "mean_difference": -6.92, "mean_absolute_difference_as_percent_of_the_mean_size": 16.0, "mean_absolute_difference_in_changes_between_members_as_percent_of_their_mean_size": 26.6}, "r²SCAN-D4 against ωB97M-V": {"on_each_member's_sign": {"agree": 4, "disagree": 0, "too_close_to_tell": 1}, "on_each_pair's_order": {"agree": 7, "disagree": 1, "too_close_to_tell": 2}, "mean_difference": -22.2, "mean_absolute_difference_as_percent_of_the_mean_size": 39.8, "mean_absolute_difference_in_changes_between_members_as_percent_of_their_mean_size": 61.5}, "LC-ωPBE-D3(BJ) against ωB97M-V": {"on_each_member's_sign": {"agree": 5, "disagree": 0}, "on_each_pair's_order": {"agree": 9, "disagree": 0, "too_close_to_tell": 1}, "mean_difference": 13.2, "mean_absolute_difference_as_percent_of_the_mean_size": 23.7, "mean_absolute_difference_in_changes_between_members_as_percent_of_their_mean_size": 13.7}, "ωB97M-V in C-PCM against ωB97M-V": {"on_each_member's_sign": {"agree": 5, "disagree": 0}, "on_each_pair's_order": {"agree": 9, "disagree": 0, "too_close_to_tell": 1}, "mean_difference": 2.46, "mean_absolute_difference_as_percent_of_the_mean_size": 12.8, "mean_absolute_difference_in_changes_between_members_as_percent_of_their_mean_size": 24.5}, "CCSD(T) against ωB97M-V": {"on_each_member's_sign": {"agree": 4, "disagree": 0}, "on_each_pair's_order": {"agree": 6, "disagree": 0}, "mean_difference": 9.55, "mean_absolute_difference_as_percent_of_the_mean_size": 17.8, "mean_absolute_difference_in_changes_between_members_as_percent_of_their_mean_size": 16.5}}}, {"quantity": "the free energy of the whole reaction with the neutral reagent, between separate molecules with no explicit water at 25 °C, in kJ/mol", "methods_and_checks": ["Each cluster is a free molecule, whose name gives the bond that breaks after a dash, or as atoms 1 and 2 of its SMILES, and one step's rate isn't a film's etch rate. The functionals' values are def2-TZVPD single points by PySCF 2.15.1, in SMD water unless another continuum is named, on B3LYP-D4's structures, which a learned potential proposed, and with B3LYP-D4's vibrations. Any CCSD(T) is Psi4 1.11's DLPNO, with MP2's correction to the basis limit and ωB97M-V's solvation. The separate reactants are the cluster alone, and the etchant with its waters, each at 1 mol/L but for water, which is pure.", "Against eight measured equilibria, ωB97M-V's net reactions are 28 kJ/mol (109%) too favourable for the four in which HF replaces a borate's OH, and 6 (47%) off on average for the rest."], "members": [{"member": "water", "ωB97M-V": -127.8, "PBE0-D3(BJ)": -107.3, "r²SCAN-D4": -121.3, "LC-ωPBE-D3(BJ)": -113.4, "CCSD(T)": -123.9, "ωB97M-V in C-PCM": -131.6}, {"member": "H₂O₂, as an oxidant", "ωB97M-V": -570.6, "PBE0-D3(BJ)": -544.5, "r²SCAN-D4": -560.9, "LC-ωPBE-D3(BJ)": -558.0, "CCSD(T)": -581.4, "ωB97M-V in C-PCM": -572.8}, {"member": "peracetic acid, as an oxidant", "ωB97M-V": -574.0, "PBE0-D3(BJ)": -545.5, "r²SCAN-D4": -554.7, "LC-ωPBE-D3(BJ)": -562.4, "CCSD(T)": -582.0, "ωB97M-V in C-PCM": -574.2}], "agreement": {"margin": 4.0, "all methods": {"on_each_member's_sign": {"agree": 3, "disagree": 0}, "on_each_pair's_order": {"agree": 2, "disagree": 1}}, "PBE0-D3(BJ) against ωB97M-V": {"on_each_member's_sign": {"agree": 3, "disagree": 0}, "on_each_pair's_order": {"agree": 2, "disagree": 0, "too_close_to_tell": 1}, "mean_difference": 25.0, "mean_absolute_difference_as_percent_of_the_mean_size": 5.9, "mean_absolute_difference_in_changes_between_members_as_percent_of_their_mean_size": 1.8}, "r²SCAN-D4 against ωB97M-V": {"on_each_member's_sign": {"agree": 3, "disagree": 0}, "on_each_pair's_order": {"agree": 2, "disagree": 0, "too_close_to_tell": 1}, "mean_difference": 11.8, "mean_absolute_difference_as_percent_of_the_mean_size": 2.8, "mean_absolute_difference_in_changes_between_members_as_percent_of_their_mean_size": 2.9}, "LC-ωPBE-D3(BJ) against ωB97M-V": {"on_each_member's_sign": {"agree": 3, "disagree": 0}, "on_each_pair's_order": {"agree": 2, "disagree": 0, "too_close_to_tell": 1}, "mean_difference": 12.9, "mean_absolute_difference_as_percent_of_the_mean_size": 3.0, "mean_absolute_difference_in_changes_between_members_as_percent_of_their_mean_size": 0.6}, "CCSD(T) against ωB97M-V": {"on_each_member's_sign": {"agree": 3, "disagree": 0}, "on_each_pair's_order": {"agree": 2, "disagree": 0, "too_close_to_tell": 1}, "mean_difference": -4.97, "mean_absolute_difference_as_percent_of_the_mean_size": 1.8, "mean_absolute_difference_in_changes_between_members_as_percent_of_their_mean_size": 3.3}, "ωB97M-V in C-PCM against ωB97M-V": {"on_each_member's_sign": {"agree": 3, "disagree": 0}, "on_each_pair's_order": {"agree": 2, "disagree": 0, "too_close_to_tell": 1}, "mean_difference": -2.07, "mean_absolute_difference_as_percent_of_the_mean_size": 0.5, "mean_absolute_difference_in_changes_between_members_as_percent_of_their_mean_size": 0.8}}}]}